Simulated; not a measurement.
{"formula": "ZnAl10O16", "space_group": "R3m", "property": "Seebeck coefficient against doping and temperature", "of": {"carriers": "holes"}, "method": {"name": "Boltzmann equation at a constant relaxation time, on HSE06's bands with spin–orbit coupling, as our own script fitted them to its levels and r²SCAN's", "program": "The DFT code and BoltzTraP2 26.3.1", "known_error": "In our only tests with gaps over 1 eV in r²SCAN, on three oxides and TiCoSb, whose gaps reach 2.2 eV, it fell short of all 14 measured coefficients, typically by a third. Our checks add no k-points between the lines that a note describes, so a value can occasionally be off by several times what they show, above all where many bands cross near an edge, as in a supercell."}, "notes": ["But for a few atoms, the crystal's cell is nearly 2 copies of a smaller one. The smaller cell's bands and phonon branches are folded into this one's zone, so a gap may be direct, or a state or mode lie at Γ, only by that folding.", "Each mass is that of one parabolic band with as many holes and the same conductivity or Seebeck coefficient.", "The values without an axis are for grains of all orientations side by side.", "While one sign of carrier conducts, the coefficient depends on how the relaxation time changes with energy, and not on its length. The second set of values has scattering in proportion to the density of states, which in doped crystals missed measurements by more, nearly always falling short, and sometimes had the wrong sign.", "Doping only moves the Fermi level in the static crystal's bands, which is crude at 10²¹ per cm³. Phonon drag and polarons are left out, and whether the crystal can be so doped or so heated isn't calculated.", "The remaining notes are on the crystal's structure and ground state.", "The gap in r²SCAN is typically 20 to 30% too narrow, by our tests."], "caution": "Some of these results are doubtful; see the notes after them.", "values": {"net_doping_per_cm3": [1e+18, 1e+19, 1e+20, 1e+21], "seebeck_coefficient_microvolt_per_K": {"300 K": [759, 561, 362, 163], "600 K": [804, 606, 408, 208], "900 K": [848, 650, 452, 255]}, "seebeck_coefficient_with_scattering_by_density_of_states_microvolt_per_K": {"300 K": [735, 537, 340, 158], "600 K": [827, 629, 431, 238], "900 K": [863, 664, 466, 269]}, "seebeck_coefficient_by_axis_microvolt_per_K": {"a": {"300 K": [761, 563, 365, 165], "600 K": [809, 611, 412, 213], "900 K": [853, 654, 456, 260]}, "c": {"300 K": [754, 555, 357, 158], "600 K": [791, 593, 394, 192], "900 K": [834, 636, 438, 241]}}, "conductivity_over_relaxation_time_1e18_per_ohm_m_s": {"300 K": [0.0043, 0.043, 0.43, 3.7], "600 K": [0.0026, 0.026, 0.26, 2.4], "900 K": [0.0021, 0.021, 0.2, 1.9]}, "conductivity_over_relaxation_time_by_axis_1e18_per_ohm_m_s": {"a": {"300 K": [0.0047, 0.047, 0.47, 4.1], "600 K": [0.0029, 0.029, 0.29, 2.7], "900 K": [0.0024, 0.024, 0.23, 2.2]}, "c": {"300 K": [0.0035, 0.035, 0.34, 3.0], "600 K": [0.002, 0.02, 0.2, 1.8], "900 K": [0.0015, 0.015, 0.14, 1.3]}}, "fermi_level_below_the_valence_band_top_eV": {"300 K": [-0.18, -0.12, -0.06, 0.01], "600 K": [-0.41, -0.29, -0.17, -0.04], "900 K": [-0.64, -0.47, -0.29, -0.1]}, "conductivity_mass_in_electron_masses": {"300 K": [6.5, 6.5, 6.6, 7.6], "600 K": [11, 11, 11, 12], "900 K": [14, 14, 14, 15]}, "seebeck_mass_in_electron_masses": {"300 K": [7.8, 7.8, 7.8, 6.9], "600 K": [5.6, 5.6, 5.5, 5.1], "900 K": [5.2, 5.2, 5.2, 5.1]}, "highest_power_factor_over_relaxation_time_1e10_W_per_m_K2_s": {"300 K": 10, "600 K": 10, "900 K": 13}, "doping_at_that_power_factor_per_cm3": {"300 K": 7e+20, "600 K": 1e+21, "900 K": 1e+21}, "seebeck_coefficient_at_that_power_factor_microvolt_per_K": {"300 K": 193, "600 K": 208, "900 K": 255}, "gap_of_these_bands_eV": 6.41}, "structure": {"cell": {"a": 5.656, "c": 27.116}, "sites": [["Zn", "3a", 0, 0, 0.0002], ["Al", "3a", 0, 0, 0.1185], ["Al", "3a", 0, 0, 0.3118], ["Al", "3a", 0, 0, 0.5001], ["Al", "3a", 0, 0, 0.6213], ["Al", "9b", 0.1615, 0.8385, 0.8895], ["Al", "9b", 0.1686, 0.8314, 0.3968], ["O", "3a", 0, 0, 0.1874], ["O", "3a", 0, 0, 0.4344], ["O", "3a", 0, 0, 0.6878], ["O", "3a", 0, 0, 0.9273], ["O", "9b", 0.1542, 0.8458, 0.2676], ["O", "9b", 0.165, 0.835, 0.7629], ["O", "9b", 0.166, 0.834, 0.5237], ["O", "9b", 0.1875, 0.8125, 0.0217]], "relaxed_in": "r²SCAN", "starting_structure": "a calculated one from the Materials Project"}, "ground_state": {"method": "r²SCAN", "program": "dft", "energy_above_hull_meV_per_atom": 29, "magnetic_order": "none"}, "notes_on_the_results": {"notes": ["The holes are so heavy that they may hop rather than move in bands, which the calculation assumes.", "The bands are r²SCAN's, corrected by a fit to HSE06's own levels at 35 k-points. Near the edges the fit misses a point that is left out of it by about 4 meV, on average.", "The bands have a gap of 6.41 eV, against a gap of 5.33 eV in r²SCAN with spin–orbit coupling.", "Within 0.3 eV of their top, the valence bands have maxima at the zone-boundary point k = (0, 0.5, 1) (3 valleys), at Γ (one valley, 0.07 eV lower) and at Γ (one valley, shared by 2 bands, 0.22 eV lower). Here k is in the reciprocal axes of the conventional cell. Valleys with a barrier of under 15 meV between them count as one. Where two bands cross, the interpolation can make the crossing look like a valley.", "The sums count the calculated bands' states within 1.2 eV of the band edges, with BoltzTraP2's limit on the Fermi function's argument (fd._FD_XMAX) set to 60. For the second set, our script finds the mean squared velocity at each energy in bins of 0.005 meV, on up to eight randomly shifted k-meshes.", "BoltzTraP2 interpolated the bands from 214 k-points that symmetry leaves distinct, and misses further points near the edges by about 1 meV. The crystal's lattice planes lie up to 9.0 Å apart, so each k-point near a band edge was put on a line of 16 across the zone, at right angles to those planes. As a check, the sums were repeated with lines of half as many, and with a Fourier series that is smoother from one line to the next, each time with other random shifts. That changes the given tables of Seebeck coefficients and conductivities by 2% or less, with a coefficient's size taken as at least 86 μV/K and at most 500.", "The highest power factor is sought among the dopings of 10¹⁷ to 10²¹ per cm³ that give the coefficient the carriers' own sign, and leave the Fermi level within 0.5 eV of the gap. At 600 and 900 K it is still rising at one of those limits."]}, "run_times": {"this_property": ["r²SCAN+SOC single point with band energies, 7 runs (27 atoms, 32 k-points): from 15 s (bands at 5 k-points) to 2.0 min (bands at 76 k-points) on 16 vCPUs, summing to 4.9 min.", "Gaussian-process model of a hybrid's correction to the bands, 3 runs: 1 s each on 4 vCPUs (AMD EPYC), summing to 3 s.", "HSE06+SOC single point with band energies, 3 runs (27 atoms, 25 k-points, light settings): from 4.9 min (bands at 9 k-points) to 5.8 min (bands at 12 k-points) on 16 vCPUs (AMD EPYC), summing to 16 min.", "BoltzTraP2, band interpolation and Boltzmann transport, 3 runs (27 atoms, 20 bands): from 44 s (214 irreducible k-points) to 60 s (150 irreducible k-points) on 4 vCPUs (AMD EPYC), summing to 2.6 min.", "BoltzTraP2, band interpolation and search for valleys (27 atoms, 20 bands, 68 irreducible k-points): 4 s on 4 vCPUs (AMD EPYC).", "Together these used 5.8 vCPU-hours."]}}